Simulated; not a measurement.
{"formula": "TmNiGe2", "space_group": "Cmcm", "property": "relaxed structure and formation energy", "method": {"name": "r²SCAN", "program": "our DFT code", "known_error": "On compounds of trivalent lanthanides with 4f in the core in our tests, it missed measured volumes by 1.5% and five formation enthalpies by 0.1 eV per atom on average. Its competing phases and elements may have used one too. Put on one zero, their energies agreed within 0.13 meV per atom in nine of ten, but about one magnetic run in fifty ended in another state."}, "notes": ["A learned potential took the relaxation's first steps, and DFT finished it. No distortion of lower symmetry was looked for, except any that an order of spins or orbitals brings, so the crystal may be unstable against one.", "The hull is built from a list of measured and predicted phases of these elements, in the same method. Most of those were relaxed by a learned potential and then loosely by DFT, which in a few left the potential's cell as it was.", "The states at the Fermi level are averaged over about 0.1 eV.", "A label such as Ge1 counts that element's sites, in the structure's order.", "The formation energy is relative to hcp Tm (taken without spin, though weak 5d moments would lower it by about 25 meV per atom), ferromagnetic fcc Ni and diamond Ge.", "A real form can lie above another if it is made at high pressure or temperature. DFT can also misrank two forms, as r²SCAN puts rutile above anatase, and hcp Co above bcc.", "Tm is calculated as trivalent, with its 4f electrons held in the core, so their moment and levels are left out. Its PAW file is pslibrary's, regenerated with an added f projector that was set by agreement with VASP.", "Holding 4f in the core leaves false steps in formation energy from one lanthanide to the next. The energy above the hull mostly cancels these steps. A frozen 4f shell overstates the lanthanides' contraction. In our r²SCAN tests against measured cells, insulators' volumes were typically 2% too large with Pr or Nd and 1 to 2% too small with Dy to Tm, against 0.5% too large with Y, La or Lu."], "structure": {"cell": {"a": 3.995, "b": 16.76, "c": 4.079}, "sites": [["Tm", "4c", 0, 0.108, 0.25], ["Ni", "4c", 0, 0.3237, 0.25], ["Ge", "4c", 0, 0.4589, 0.25], ["Ge", "4c", 0, 0.7485, 0.25]], "relaxed_in": "r²SCAN", "before_relaxation": {"source": "a calculated one from the Materials Project", "space_group": "Cmcm", "cell": {"a": 4.027, "b": 16.655, "c": 4.172}, "sites": [["Tm", "4c", 0, 0.1079, 0.25], ["Ni", "4c", 0, 0.3227, 0.25], ["Ge", "4c", 0, 0.4595, 0.25], ["Ge", "4c", 0, 0.7469, 0.25]]}}, "values": {"formation_energy_eV_per_atom": -0.703, "energy_above_hull_meV_per_atom": 14, "band_gap_eV": 0.0, "states_at_fermi_level_per_eV_per_atom": 0.36, "unenhanced_sommerfeld_coefficient_mJ_per_K2_per_mol_of_atoms": 0.85, "density_g_per_cm3": 9.07, "volume_Å3_per_atom": 17.07, "magnetic_order_without_4f_moments": "none", "dimensions_of_bonding": 3, "is_polar": false, "nearest_neighbours_Å": {"Ni–Ge": 2.26, "Tm–Ge": 3.07}, "neighbours": {"Tm": "10 Ge at 3.07 to 3.20 Å and 4 Ni at 3.08 Å", "Ni": "5 Ge (1 at 2.26, 2 at 2.36 and 2 at 2.37 Å) and 4 Tm at 3.08 Å", "Ge1": "1 Ni at 2.26 Å, 2 Ge at 2.46 Å and 6 Tm (4 at 3.07 and 2 at 3.20 Å)", "Ge2": "4 Ni (2 at 2.36 and 2 at 2.37 Å), 4 Ge at 2.85 Å and 4 Tm (2 at 3.09 and 2 at 3.15 Å) [distorted cuboctahedron]"}, "shortest_distances_of_other_pairs_Å": {"Ni–Ni": 3.78, "Tm–Tm": 3.99}, "lowest_mixture_of_other_formulas": [{"formula": "Tm4Ni3Ge8", "space_group": "Pmm2", "share_of_atoms": 0.75, "formation_energy_eV_per_atom": -0.695, "structure_is_by_analogy": true}, {"formula": "TmNi2Ge2", "space_group": "I4/mmm", "share_of_atoms": 0.25, "formation_energy_eV_per_atom": -0.698, "structure_is_from": "the Materials Project"}], "energy_above_that_mixture_meV_per_atom": -7}, "notes_on_the_results": {"notes": ["The crystal lies 14 meV per atom above another structure of this formula, one from the Materials Project in space group Immm. That structure has a formation energy of −0.716 eV per atom and 17.0 Å³ per atom, and is listed with 16 atoms in its primitive cell. On its own mesh of k-points, that structure's gap is zero in r²SCAN.", "The relaxed crystal is itself among the listed phases, one from the Materials Project, and the Materials Project or the COD lists a sample in its space group.", "No lower state came from starting with parallel or opposed spins."]}, "run_times": {"relaxation_and_ground_state": ["The learned potential PET-OMat, first guess at the structure, which DFT may not use (8 atoms): 7 s on 4 vCPUs (AMD EPYC).", "Our DFT code, r²SCAN single point, 8 runs (8 atoms): from 12 s (288 k-points, light settings) to 30 s (630 k-points) on 4 vCPUs (AMD EPYC), summing to 2.6 min.", "Our DFT code, r²SCAN single point, 4 runs (16 atoms, spin-polarised, light settings): from 15 s (140 k-points) to 23 s (144 k-points) on 16 vCPUs (AMD EPYC), summing to 75 s.", "Our DFT code, r²SCAN relaxation, 2 runs (8 atoms): 8 s (270 k-points, 5 steps) and 14 s (630 k-points, 4 steps) on 16 vCPUs (AMD EPYC).", "Our DFT code, r²SCAN single point with band energies (8 atoms, 320 k-points, bands at 292 k-points): 12 s on 16 vCPUs (AMD EPYC).", "Together these used 40 vCPU-minutes."]}}